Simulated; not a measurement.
{"formula": "Nb2Cu", "space_group": "P4/nmm", "property": "electric field gradients and quadrupole couplings", "method": {"name": "r²SCAN", "program": "dft", "known_error": "In our tests on 74 crystals, 83 quadrupole couplings of various elements lay typically 10% from the measured ones, and within 25% four times in five, though small ones can be far off."}, "notes": ["The gradients are for atoms at rest. Vzz is the tensor's principal value of largest size. A coupling is the size of eQVzz/h, for the isotope's tabulated quadrupole moment Q (Stone, IAEA, INDC(NDS)-0833, 2021). A site's number counts its element's sites in the structure's order."], "caution": "Some of these results are doubtful; see the notes after them.", "values": {"sites": {"Nb1": {"Vzz_1e21_V_per_m2": 2.2, "asymmetry": 0.0, "isotope": "93Nb", "quadrupole_coupling_size_MHz": 17.0, "highest_NQR_line_MHz": 2.84}, "Nb2": {"Vzz_1e21_V_per_m2": 2.63, "asymmetry": 0.0, "isotope": "93Nb", "quadrupole_coupling_size_MHz": 20.4, "highest_NQR_line_MHz": 3.4}, "Cu": {"Vzz_1e21_V_per_m2": 1.2, "asymmetry": 0.0, "Vzz_axis": "along c (towards a neighbouring Nb)", "isotope": "63Cu", "quadrupole_coupling_size_MHz": 6.38, "highest_NQR_line_MHz": 3.19}}}, "structure": {"origin_choice": 2, "cell": {"a": 3.267, "c": 9.041}, "sites": [["Nb", "2c", 0.25, 0.25, 0.0891], ["Nb", "2c", 0.25, 0.25, 0.7269], ["Cu", "2c", 0.25, 0.25, 0.4321]], "relaxed_in": "r²SCAN", "starting_structure": "a calculated one from the Alexandria database"}, "ground_state": {"method": "r²SCAN", "program": "dft", "energy_above_hull_meV_per_atom": 57, "magnetic_order": "none"}, "notes_on_the_results": {"notes": ["By Löwdin's projections, Cu's d orbitals hold 9.65 electrons, and dxy + dx²−y² − (dxz + dyz)/2 − dz² is +0.04, with z along the axis of Vzz. These counts move charge from anions to cations, so they compare only between sites with like neighbours, and to about 0.03 electron. A positive imbalance makes Vzz more positive, but uneven p orbitals, which aren't counted, often outweigh it.", "At Nb1 and Nb2, a coarser mesh of k-points may change the gradient by up to a quarter, or by 0.04 × 10²¹ V/m² where it is small.", "The remaining notes are on the crystal's structure and ground state.", "Another structure of this formula, one from Alexandria in space group Fmmm, lies 16 meV per atom below the crystal."]}, "run_times": {"this_property": ["r²SCAN single point with electric field gradients (6 atoms, 4,056 k-points): 6 s on 16 vCPUs (AMD EPYC).", "r²SCAN single point with electric field gradients (6 atoms, 1,960 k-points): 27 s on 4 vCPUs (Intel Xeon).", "r²SCAN single point (6 atoms, 968 k-points): 21 s on 4 vCPUs (Intel Xeon).", "Together these used 4.8 vCPU-minutes."]}}